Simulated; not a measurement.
{"formula": "Mg6Ir5In", "space_group": "Cmmm", "property": "Mössbauer parameters", "of": {"nucleus": "193Ir"}, "method": {"name": "r²SCAN", "program": "dft", "known_error": "These runs use's own PAW data, which differ from the ground state's."}, "notes": ["Spin–orbit coupling is left out, which can move the gradients at and beside Ir and In. In our tests it moved some heavy elements' by next to nothing, and Bi's in Bi₂Se₃ by over half."], "caution": "Some of these results are doubtful; see the notes after them.", "structure": {"cell": {"a": 4.415, "b": 13.28, "c": 6.337}, "sites": [["Mg", "4k", 0, 0, 0.2285], ["Mg", "8n", 0, 0.3249, 0.2396], ["Ir", "2b", 0.5, 0, 0], ["Ir", "4i", 0, 0.1635, 0], ["Ir", "4j", 0, 0.1599, 0.5], ["In", "2c", 0.5, 0, 0.5]], "relaxed_in": "r²SCAN", "starting_structure": "a calculated one from the Alexandria database"}, "values": {"sites": {"Ir1": {"isomer_shift_mm_per_s": 0.0, "quadrupole_splitting_mm_per_s": 2.97, "Vzz_1e21_V_per_m2": 19.2, "asymmetry": 0.08, "Vzz_axis": "along c"}, "Ir2": {"isomer_shift_mm_per_s": -0.34, "quadrupole_splitting_mm_per_s": 0.37, "Vzz_1e21_V_per_m2": 2.26, "asymmetry": 0.59, "Vzz_axis": "along c"}, "Ir3": {"isomer_shift_mm_per_s": -0.24, "quadrupole_splitting_mm_per_s": -1.79, "Vzz_1e21_V_per_m2": -11.6, "asymmetry": 0.08, "Vzz_axis": "along c"}}, "mean_isomer_shift_mm_per_s": -0.23}, "ground_state": {"method": "r²SCAN", "program": "dft", "energy_above_hull_meV_per_atom": 62, "magnetic_order": "none"}, "notes_on_the_results": {"notes": ["The parameters are for atoms at rest. Velocities are for the γ ray of 73 keV. The splitting has the sign of eQVzz, for the ground level's tabulated quadrupole moment Q of +751 mb (Stone, IAEA, INDC(NDS)-0833, 2021). A site's number counts its element's sites in the structure's order.", "At Ir2, a coarser mesh of k-points changes the quadrupole splitting by 0.03 mm/s.", "By Löwdin's projections in the DFT code, Ir1's d orbitals hold 8.58 electrons, and dxy + dx²−y² − (dxz + dyz)/2 − dz² is −0.04, with z along the axis of Vzz; Ir2's d orbitals hold 8.62 electrons, and dxy + dx²−y² − (dxz + dyz)/2 − dz² is 0.00, with z along the axis of Vzz; Ir3's d orbitals hold 8.56 electrons, and dxy + dx²−y² − (dxz + dyz)/2 − dz² is −0.01, with z along the axis of Vzz. These counts move charge from anions to cations, so they compare only between sites with like neighbours, and to about 0.03 electron. A positive imbalance makes Vzz more positive, but uneven p orbitals, which aren't counted, often outweigh it.", "The isomer shift is against Ir metal, from the density at the nucleus by a straight line that is fitted to the measured shifts of 7 sites. So few sites make the known error itself unsure, and five of them are complex ions, which we calculated in salts of our own choice.", "The remaining notes are on the crystal's structure and ground state.", "The crystal's relaxation began in space group P2/m with 12 atoms in the primitive cell, and ended within 0.03 Å of the higher symmetry of space group Cmmm."]}, "run_times": {"this_property": ["r²SCAN single point with electric field gradients (12 atoms, 980 k-points): 1.9 min on 4 vCPUs (Intel Xeon).", "r²SCAN single point with electric field gradients on a coarser k-mesh as a check (12 atoms, 480 k-points): 47 s on 4 vCPUs (Intel Xeon).", "r²SCAN single point (12 atoms, 480 k-points): 12 s on 16 vCPUs (AMD EPYC).", "Together these used 14 vCPU-minutes."]}}